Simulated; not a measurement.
{"formula": "Ca8Ni2Zn", "space_group": "Cm", "property": "Bader charges", "method": {"name": "r²SCAN, with Bader's analysis of the density", "program": "our DFT code", "known_error": "In our tests on over 100 crystals, our DFT code's and VASP's mean charges of an element differed by 0.01 e in the median, and by about 0.3 e at most, in perchlorates, where our DFT code's match a calculation with all the electrons."}, "notes": ["Sites are numbered by element in the order of the structure's list, and are given only where an element's atoms differ by 0.05 e or more.", "A Bader charge is not an oxidation state: in a salt it's usually smaller, and in an alloy it also counts how the atoms share the space.", "Our own script averages the atoms' charges, and gives any maximum of the density on a bond between two like atoms of a non-metal or metalloid to those atoms.", "Electrons between the atoms, as in an electride, count as an atom's unless the density has a maximum there."], "structure": {"cell": {"a": 8.904, "b": 13.127, "c": 5.927, "beta": 104.44}, "sites": [["Ca", "2a", 0, 0, 0], ["Ca", "2a", 0.2528, 0, 0.6013], ["Ca", "4b", 0.1229, 0.2647, 0.7962], ["Ca", "4b", 0.3233, 0.3663, 0.3835], ["Ca", "4b", 0.4244, 0.1348, 0.2054], ["Ni", "4b", 0.1253, 0.1866, 0.301], ["Zn", "2a", 0.6253, 0, 0.9057]], "relaxed_in": "r²SCAN", "starting_structure": "a calculated one from the Alexandria database"}, "values": {"mean_charges_e": {"Ca": 1.08, "Ni": -3.1, "Zn": -2.41}, "charges_of_unlike_sites_e": {"Ca1": 1.13, "Ca2": 1.11, "Ca3": 1.14, "Ca4": 1.03, "Ca5": 1.02}, "mean_basin_volumes_Å3": {"Ca": 20.5, "Ni": 56.4, "Zn": 58.8}}, "ground_state": {"method": "r²SCAN", "program": "our DFT code", "energy_above_hull_meV_per_atom": 107, "magnetic_order": "none"}, "run_times": {"this_property": ["Our DFT code, r²SCAN single point with Bader charges (11 atoms, 324 k-points): 34 s on 16 vCPUs (AMD EPYC)."]}}